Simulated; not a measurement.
{"fragment": "Al(C2H5)Br2", "formula": "AlC2H5Br2", "face": "Al₃Sc(111)", "about": "Part of a network of reactions for the thermal atomic layer deposition of Al3Sc on itself. The slab was cut from the crystal at rev-vdW-DF2's lattice (a = 4.094 Å), and is 7.3 Å thick, with its lowest 50% of atoms held and Al and Sc outermost. In rev-vdW-DF2 it had the lowest surface energy of 9 endings of 5 low-index faces that aren't polar, each in its smallest cell, at chemical potentials midway between those of the film's equilibria with its two neighbouring solids. In rev-vdW-DF2's tests of this slab with Cl, CO and an adatom, a finer k-mesh than the energies' moved an energy of adsorption by up to 0.03 eV (2.3%), a wider cell (where the site was the same) by 0.04 eV (2.8%), and more held layers by 0.11 eV (7.6%), where the percentages are of those energies' mean size.", "method": "Plane-wave PAW DFT. rev-vdW-DF2 made the structures and vibrations, from starts that learned potentials proposed, and r²SCAN+rVV10, optB88-vdW and RPBE are single points on those structures. optB88-vdW is close kin to rev-vdW-DF2, so their agreement shows little, and RPBE has no dispersion, so it binds large fragments too weakly. A star marks what is adsorbed. Each fragment is alone in its cell on a clean face, where a film that grows is crowded and rough. Energies are electronic, with no zero-point energy unless they say so. The slab is Al48Sc16, with its lowest 32 atoms held, in a cell of 1.16 nm² by 25 Å, with a dipole correction. Its k-mesh is 2×2 shifted for structures and 3×3 shifted for energies, which are extrapolated from a Gaussian smearing of 0.2 eV. Each energy had a search for lower electronic states. rev-vdW-DF2's also tested for a magnet, and the other methods have spin only where it found one. Free molecules and solids were relaxed in rev-vdW-DF2 too, in cells and meshes of their own, and each method has one cutoff for them and the slab. Atoms count as bonded within 1.22 times the sum of their covalent radii plus 0.1 Å, and hollows of different stacking aren't told apart. Wavenumbers are with the slab held still, so by the reduced mass the stretch of a bond to one of its atoms is too low, by up to about half where that atom is much the lighter.", "search": "The learned potential PET-MAD relaxed 112 starts, which were made by docking it at random sites. It then tried 96 changes to the lowest. Another learned potential relaxed 144 more starts. DFT relaxed 5 of the proposed structures.", "known_errors": ["Against 9 binding energies of H, O and small molecules on Ru, Rh and Ir, derived from measurements, the mean absolute error was 0.33 eV (29% of the mean size) in rev-vdW-DF2, 0.49 (43%) in r²SCAN+rVV10, 0.33 (29%) in optB88-vdW and 0.29 (25%) in RPBE. In rev-vdW-DF2, all of them were too strong. RPBE's error is mostly that of NH₃ and two alkanes, which it binds too weakly or not at all. In rev-vdW-DF2, 7 differences between them of over 0.2 eV (0.61 on average) were 25% off, and 100% had the right sign. So rev-vdW-DF2 missed our pass mark (0.2 eV and 25%, with differences under 50% off and 85% right in sign). Trends between faces are barely tested. No measured case had a halogen, a precursor or a large ligand, or was on Mo or a compound.", "In all 26 whole reactions that were checked against tabulated enthalpies (of metal halides, carbonyls and RuO₄), all four methods put the way from the gaseous precursor to the film too far uphill, by a mean 1.6 to 1.9 eV a molecule (47% to 57% of the mean size). Their spread doesn't show this error, and how it's shared among the steps is unknown.", "A random 75 early fragments were searched again, about three times as hard and from another seed. In rev-vdW-DF2 that found a state over 0.1 eV lower (3% of a mean formation energy) in 6 of them, by at most 0.8 eV. The larger ones among them had had about 50 to 65 starts on PET-MAD, where later ones have 112."], "first_starts_that_became_something_else_on_PET-MAD": {"Al(C2H5)* + 2 Br*": 1, "AlBr2* + C2H5*": 1, "Al(C2H5)Br* + Br*": 1}, "adsorption_energy_eV": {"reaction": "Al(C2H5)Br2(g) → Al(C2H5)Br2*", "rev-vdW-DF2": -2.05, "r²SCAN+rVV10": -2.11, "optB88-vdW": -2.09, "RPBE": -0.9, "range": "1.21 eV, 68% of their mean size (0.06 eV without RPBE)", "signs": "agree"}, "formation_energy_eV": {"reaction": "Al(solid) + 2 HBr(g) + 2 CH4(g) → Al(C2H5)Br2* + 2.5 H2(g)", "rev-vdW-DF2": -2.79, "r²SCAN+rVV10": -2.78, "optB88-vdW": -3.08, "RPBE": -1.4, "range": "1.68 eV, 67% of their mean size (0.30 eV without RPBE)", "signs": "agree"}, "desorption": {"about": "Whole, by detailed balance with an ideal gas, assuming that every collision sticks with no barrier, on 15 sites a nm². It may react sooner. The adsorbate's atoms vibrate harmonically on a rigid slab, with imaginary modes and those under 50 cm⁻¹ raised to that, which understates the entropy of what is loosely bound.", "°C": [200, 300, 400], "rev-vdW-DF2_zero_point_change_on_adsorbing_eV": -0.01, "free_energy_of_adsorption_at_10_Pa_eV": {"rev-vdW-DF2": [-0.71, -0.44, -0.17], "r²SCAN+rVV10": [-0.77, -0.5, -0.23], "optB88-vdW": [-0.75, -0.48, -0.22], "RPBE": [0.44, 0.71, 0.98]}, "log10_rate_constant_per_s": {"rev-vdW-DF2": [-3.8, -0.2, 2.4], "r²SCAN+rVV10": [-4.4, -0.7, 1.9], "optB88-vdW": [-4.3, -0.5, 2.0], "RPBE": [8.4, 9.9, 11.0], "range": [12.8, 10.6, 9.1], "range_without_RPBE": [0.6, 0.5, 0.5]}}, "in_rev-vdW-DF2": {"bonded": "Al to 2 Al and 1 Sc; Br to 1 Sc (×2)", "bonds_to_the_slab_Å": {"Al1–Al(s)": [2.62, 3.04], "Al1–Sc(s)": [3.19], "Br2–Sc(s)": [2.9], "Br3–Sc(s)": [2.81]}, "own_bonds_Å": {"Al1–Br2": 2.59, "Al1–Br3": 2.43, "Al1–C4": 1.98, "C4–C7": 1.53}, "bader_charge_e": -0.85, "bader_charges_e": {"Al1": 1.37, "Br2": -0.76, "Br3": -0.78, "C4": -0.64, "C7": 0.03}, "work_function_eV": {"clean": 4.43, "with_it": 4.47}, "d_band_centre_of_the_bonded_atoms_when_clean_eV": 1.95, "largest_move_of_a_slab_atom_Å": 0.23, "wavenumbers_cm-1": "34 39 48 53 65 79 85 102 117 160 207 235 244 317 569 601 896 926 985 1148 1210 1334 1387 1420 1439 2825 2918 2943 2963 2983", "poses_and_their_eV_above_it_on_the_structures_mesh": [["Al to 2 Al and 1 Sc; Br to 1 Sc (×2)", 0.0], ["Al to 2 Al and 1 Sc; Br to 1 Al and 1 Sc; Br to 1 Sc", 0.0], ["Al to 2 Al and 1 Sc; Br to 1 Al and 1 Sc; Br to 1 Sc", 0.06], ["Al to 2 Al and 1 Sc; Br to 1 Sc (×2)", 0.13]], "structure_Å": "Al1 0.00 0.00 2.21; Br2 1.99 -1.65 2.38; Br3 0.68 2.25 2.81; C4 -1.19 -0.71 3.62; H5 -0.60 -0.79 4.55; H6 -1.95 0.06 3.81; C7 -1.86 -2.05 3.30; H8 -2.50 -2.41 4.12; H9 -1.13 -2.84 3.08; H10 -2.53 -1.95 2.42; Sc(s) 0.33 2.29 0.02; Al(s) -1.16 -0.22 -0.14; Al(s) 1.83 -0.10 -0.23; Sc(s) 3.17 -2.67 -0.06"}, "doubts": ["Some of these results are doubtful; see the notes after them."], "notes_on_the_results": {"doubts": ["In DFT 1 of its 5 starts didn't stay whole, and the lowest of those became Al(C2H5)Br* + Br*, so this minimum may be a high and short-lived one, whose energy is no guide to how strongly the face binds it."]}, "run_times": ["a search for a fragment's poses with the learned potential PET-MAD (74 atoms): 544 s on 16 vCPUs (AMD EPYC).", "relaxations with a learned potential, and not DFT (74 atoms): 37 s on one shared H100.", "rev-vdW-DF2 relaxation of a slab, 6 runs (64 to 74 atoms): 17 to 203 s each on 16 vCPUs (AMD EPYC, Intel Xeon).", "rev-vdW-DF2 single point on a slab, with a search for lower electronic states, 4 runs (64 to 74 atoms): 14 to 481 s each on 16 vCPUs (AMD EPYC, Intel Xeon).", "r²SCAN+rVV10 single point on a slab, with a search for lower electronic states, 2 runs (64 to 74 atoms): 59 to 88 s each on 16 vCPUs (AMD EPYC).", "optB88-vdW single point on a slab, with a search for lower electronic states, 2 runs (64 to 74 atoms): 23 to 31 s each on 16 vCPUs (AMD EPYC).", "RPBE single point on a slab, with a search for lower electronic states, 2 runs (64 to 74 atoms): 12 to 26 s each on 16 vCPUs (AMD EPYC, Intel Xeon).", "rev-vdW-DF2 force constants of an adsorbate by finite differences in the DFT code, 2 runs (74 atoms): 658 to 1,150 s each on 16 vCPUs (Intel Xeon)."]}